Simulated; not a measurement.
{"formula": "Ni2Si", "space_group": "P6_3/mmc", "property": "barrier to an atom's migration", "of": {"atom": "Ni", "mechanism": "vacancy", "path": "the easiest"}, "method": {"name": "a search for hops in the learned potential PET-MAD, which gave no path to be calculated in r²SCAN", "program": "UPET 0.3.1 and ASE 3.30", "known_error": "For vacancies in eight pure metals in our tests, plain r²SCAN missed measured barriers by 0.12 eV on average."}, "notes": ["Within one search, any second potential only recalculates the energies, with no atom moved, and its figures aren't given here.", "The remaining notes are on the crystal's structure and ground state.", "A real form can lie above another if it is made at high pressure or temperature. DFT can also misrank two forms, as r²SCAN puts rutile above anatase, and hcp Co above bcc."], "values": {"barrier_eV": null}, "structure": {"cell": {"a": 3.87, "c": 4.926}, "sites": [["Ni", "2a", 0, 0, 0], ["Ni", "2c", "1/3", "2/3", 0.25], ["Si", "2d", "1/3", "2/3", 0.75]], "relaxed_in": "r²SCAN", "starting_structure": "a calculated one from the Materials Project"}, "ground_state": {"method": "r²SCAN", "program": "dft", "energy_above_hull_meV_per_atom": 50, "magnetic_order": "none"}, "notes_on_the_results": {"notes": ["No barrier is given, since the perfect crystal is unstable in the learned potential PET-MAD: relaxed from small random shifts, its atoms end up to 0.3 Å from their sites, and its energy falls by 16 meV per atom, which is too far for the search to follow hops between those sites. That rests on structures that the potential relaxed and DFT didn't.", "The remaining notes are on the crystal's structure and ground state.", "The crystal lies 50 meV per atom above another structure of this formula, a measured one (COD 2310985) in space group Pnma."]}, "run_times": {"this_property": ["The learned potential PET-MAD, relaxations and nudged elastic bands for a vacancy's hops, unfinished (71 atoms): 34 s on 16 vCPUs (AMD EPYC)."]}}